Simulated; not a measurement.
{"formula": "Cr3O5", "space_group": "C2/c", "property": "orbital make-up of the electronic states", "method": {"name": "r²SCAN+U (U = 1 eV on Cr), with Löwdin's projections of the states", "program": "our DFT code", "known_error": "In our tests on eleven compounds of Cr to Ni, VASP's U, which acts on other orbitals than our DFT code's, gave the d states 1 to 9 points more of the valence edge, in one made the lowest empty state another band's, and moved the d states' centre up by up to 0.4 eV and the anion's p down by up to 0.6 in the five where those were compared, while another choice of orbitals often changes a share by 10 to 60% of itself."}, "notes": ["Our DFT code projects the states on free atoms' orbitals, made orthogonal by Löwdin's method, and our own script averages over energy, so counts and shares are approximate.", "A shell's centre is the mean energy of the middle 80% of its filled states, over all its element's atoms, and its marks are the means around their 10% and 90% points. Its count includes its share of the bonds, so a formally empty shell has one too.", "What a shell has below the lowest energy that is counted, as in the 2s bands of N, O and F, is left out, so its count can be short.", "Energies are from the Fermi level, and states are counted down to −12 eV. A shell may have gaps between its marks, so its centre is a mean and needn't be a level. Weight in a distant band can pull a mark far out, and the centre too.", "The U lowers the filled states of the shell that it acts on and raises the empty ones, so these figures depend on its size.", "Densities of states are of both spins, and are converged to about 5%, except beside narrow peaks and in dips. Those at the Fermi level are averaged over about 0.1 eV, so beside a steep edge they take in its tail.", "The rest of the states lies in shells that aren't named, such as most elements' outer s, or in no orbital, as between the atoms. Most metals' empty p shells aren't projected on, so their neighbours' counts and shares take in part of that weight.", "The remaining notes are on the crystal's structure and ground state.", "r²SCAN+U can choose the wrong magnetic order, or give one to a crystal that really has none."], "caution": "The crystal's structure or ground state is in some doubt; see the notes after the results.", "values": {"filled_shells": {"Cr 3d": {"electrons_per_atom": 4.0, "centre_eV": -3.19, "lower_mark_eV": -6.3, "upper_mark_eV": -0.9}, "O 2p": {"electrons_per_atom": 4.9, "centre_eV": -4.32, "lower_mark_eV": -6.4, "upper_mark_eV": -1.9}}, "states_at_the_fermi_level_per_eV_per_atom": 0.14, "mean_states_per_eV_per_atom_in_ranges_from_the_fermi_level": {"−1.5 to 0 eV": 0.42, "−0.3 to 0 eV": 0.18, "0 to 0.3 eV": 0.22, "0 to 1.5 eV": 0.083}, "shares_at_the_fermi_level_percent": {"Cr 3d": 49, "O 2p": 46, "the rest": 5}, "states_at_the_fermi_level_per_eV_per_atom_of_its_element": {"Cr 3d": 0.18, "O 2p": 0.1}}, "structure": {"cell": {"a": 9.708, "b": 5.009, "c": 6.999, "beta": 111.78}, "sites": [["Cr", "4a", 0, 0, 0], ["Cr", "8f", 0.1263, 0.4934, 0.2145], ["O", "4e", 0, 0.8005, 0.25], ["O", "8f", 0.0821, 0.3408, 0.4459], ["O", "8f", 0.1877, 0.1532, 0.1543]], "relaxed_in": "r²SCAN+U (U = 1 eV on Cr)", "starting_structure": "a calculated one from the Open Quantum Materials Database"}, "ground_state": {"method": "r²SCAN+U", "program": "our DFT code", "energy_above_hull_meV_per_atom": 11, "magnetic_order": "ferromagnetic"}, "notes_on_the_results": {"notes": ["Within 1.5 eV of the Fermi level the density of states, per eV and atom and averaged over about 0.1 eV, is highest (0.66) at the lower end of that range. Within 1.5 eV of the Fermi level it is lowest (0.000) at +1.25 eV.", "The remaining notes are on the crystal's structure and ground state.", "The electrons with a U may settle in several states, and this is the lowest that a search found in this cell.", "The crystal comes out as a metal with its U, which suits insulators: a U favours moments, and an order of charges or orbitals that would open a gap can be missed."]}, "run_times": {"this_property": ["Our DFT code, r²SCAN+U single point with density of states (16 atoms, 384 k-points, 2,250-point k-mesh for the density of states, spin-polarised): 2.3 min on 16 vCPUs (AMD EPYC)."]}}